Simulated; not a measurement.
{"formula": "LiAlP2Se6", "space_group": "C2", "property": "refractive index and optical absorption", "method": {"name": "r²SCAN+rVV10 by independent particles, moved to HSE06's gap, without excitons, local fields, phonons or spin–orbit coupling", "program": "dft", "known_error": "In our tests on 54 crystals with direct gaps over 1.2 eV, it missed the refractive index measured below the gap by 3% on average, while Abbe numbers were about a quarter too high, and absorption near the edge was often only half the measured."}, "notes": ["Local fields would lower the index and the absorption most for light polarised perpendicular to its layers. In our tests on four layered semiconductors, that index less the one within the layers was 0.2 to 0.6 too high, so a large birefringence may be half the real one, and a small one many times too small or of the wrong sign.", "The onsets share the error of HSE06's gap. In our tests on 150 semiconductors to which it gave 1 to 4 eV, HSE06 missed the measured gap by 0.3 eV on average, and was up to about 1 eV too narrow in ionic ones.", "Coordinates of k are in the reciprocal axes of the conventional cell.", "The remaining notes are on the crystal's structure and ground state.", "The gap in r²SCAN+rVV10 is typically 20 to 30% too narrow, by our tests."], "caution": "Some of these results are doubtful; see the notes after them.", "structure": {"cell": {"a": 6.278, "b": 10.882, "c": 7.049, "beta": 106.73}, "sites": [["Li", "2a", 0, 0, 0], ["Al", "2a", 0, 0.6659, 0], ["P", "4c", 0.053, 0.3329, 0.1631], ["Se", "4c", 0.2301, 0.5078, 0.249], ["Se", "4c", 0.2327, 0.6702, 0.7534], ["Se", "4c", 0.2424, 0.8205, 0.2474]], "relaxed_in": "r²SCAN+rVV10", "starting_structure": "a guess, made by putting other elements into another crystal's structure, and relaxing or resizing it with learned potentials"}, "values": {"refractive_index_at_long_wavelengths": 2.64, "electronic_permittivity": 6.96, "refractive_index_at_589_nm": 2.84, "refractive_index_at_589_nm_by_polarisation": {"perpendicular to the ab plane": 2.43, "along a": 3.02, "along b": 3.02}, "birefringence_at_long_wavelengths": 0.463, "birefringence_at_589_nm": 0.59, "abbe_number": 10, "onset_of_direct_absorption_at_1_per_μm_eV": 3.09, "onset_above_band_gap_eV": 0.24, "onset_of_direct_absorption_at_10_per_μm_eV": 3.36, "direct_absorption_at_589_nm_per_μm": 0, "efficiency_of_an_ideal_solar_cell_0.5_μm_thick_by_direct_absorption_percent": 4.0}, "ground_state": {"method": "r²SCAN+rVV10", "program": "dft", "energy_above_hull_meV_per_atom": 0, "magnetic_order": "none"}, "notes_on_the_results": {"notes": ["Every transition is moved up by 0.54 eV, which makes the least direct gap 2.87 eV, as in HSE06. That is also its band gap, to within 0.02 eV.", "The transition across r²SCAN+rVV10's least direct gap, at a point near k = (0.33, 1, −0.45), is forbidden or nearly so: its Kane energy 2|p|²/m is under 0.01 eV. The first transition at that point whose mean Kane energy is 1 eV or more lies 1.48 eV higher.", "Some polarisation reaches 1 per μm at 3.06 eV, and at 3.15 eV all of them do, a spread of 0.09 eV. The first polarisation lies at 4° from a and the last nearly perpendicular to the ab plane, 90° apart.", "Up to 10 eV, the mean ε₂, smoothed by 0.1 eV, has peaks of 8.5 at 3.9 eV, 12 at 4.9 eV and 9.6 at 7.7 eV.", "Sunlight (AM1.5G) offers 2.7 mA/cm² above the band gap of 2.85 eV, of which a film 500 nm thick on a mirror, with no reflection at its front, absorbs 1.7. With only the radiative loss of a perfect absorber with that gap, a film's efficiency would be 4.0%.", "Spin–orbit coupling, which is left out, narrows the band gap by 0.08 eV, and may move the onsets by as much."]}, "run_times": {"this_property": ["HSE06 single point with band energies (10 atoms, 45 k-points, bands at 8 k-points): 24 s on 16 vCPUs (AMD EPYC).", "r²SCAN+rVV10 single point with independent-particle optics (10 atoms, 80 k-points, 100 bands, k·p interpolation between the k-points): 59 s on 4 vCPUs (Intel Xeon).", "r²SCAN+rVV10 single point with independent-particle optics (10 atoms, 80 k-points, 1 k-point for the optics, 18 empty bands): 28 s on 4 vCPUs (AMD EPYC).", "Together these used 12 vCPU-minutes."]}}